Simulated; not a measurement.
{"formula": "NdAl3(BO3)4", "space_group": "R32", "property": "dielectric response", "method": {"name": "r²SCAN perturbation theory, at 0 K", "program": "our DFT code", "known_error": "In our tests against measurements, in r²SCAN, electronic permittivities of main-group and closed-shell compounds were typically 4% too high (65 crystals), and static ones under 20 were 4% off (85, mostly measured at room temperature); in oxides with 4f in the core, three electronic ones were within 7% and four static ones under 30 were 1 to 22% off."}, "notes": ["The indices and the reflectance, at normal incidence, hold well below the gap and above the vibrations, and the polarisability is by Clausius and Mossotti's relation. A single permittivity is a mean over directions, and the single index and the reflectance follow from the mean electronic permittivity. The principal indices are listed lowest first, and the birefringence is their spread.", "Tensors have x along a and y in the plane of a and b, and a Born tensor is that of the atom at its site's listed position, with a row for each direction of the field. An element's sites are numbered in the structure's order.", "The listed frequencies are harmonic, at Γ and transverse, with each degenerate set given once. Stability away from Γ wasn't calculated.", "The static permittivity is for a cell that keeps its shape, so it leaves out any part from a piezoelectric strain.", "The remaining notes are on the crystal's structure and ground state.", "Nd is calculated as trivalent, with its 4f electrons held in the core, so their moment and levels are left out. Its PAW file is pslibrary's, regenerated with an added f projector that was set by agreement with VASP.", "The gap in r²SCAN is usually too narrow, but the 4f levels that are left out, above all Pr's and Tb's, can really lie inside a wide gap, and make the real one narrower still."], "structure": {"cell": {"a": 9.34, "c": 7.308}, "sites": [["Nd", "3a", 0, 0, 0], ["Al", "9d", 0.4437, 0, 0], ["B", "3b", 0, 0, 0.5], ["B", "9e", 0.5588, 0, 0.5], ["O", "9e", 0.1487, 0, 0.5], ["O", "9e", 0.4101, 0, 0.5], ["O", "18f", 0.0339, 0.8133, 0.1927]], "relaxed_in": "r²SCAN", "starting_structure": "a calculated one from the Materials Project"}, "values": {"static_permittivity": 11.9, "electronic_permittivity": 3.13, "ionic_permittivity": 8.81, "refractive_index": 1.77, "principal_refractive_indices": [1.718, 1.792, 1.792], "birefringence": 0.075, "reflectance_below_the_gap": 0.077, "electronic_polarisability_Å3_per_formula_unit": 18.2, "static_permittivity_tensor": [[9.61, 0, 0], [0, 9.61, 0], [0, 0, 16.6]], "electronic_permittivity_tensor": [[3.21, 0, 0], [0, 3.21, 0], [0, 0, 2.95]], "born_charges_e": [{"site": "Nd", "mean": 3.93, "tensor": [[3.96, 0, 0], [0, 3.96, 0], [0, 0, 3.88]]}, {"site": "Al", "mean": 3.23, "tensor": [[3.21, 0, 0], [0, 3.29, 0.07], [0, 0.09, 3.2]]}, {"site": "B1", "mean": 2.27, "tensor": [[2.86, 0, 0], [0, 2.86, 0], [0, 0, 1.09]]}, {"site": "B2", "mean": 2.21, "tensor": [[2.49, 0, 0], [0, 3.0, 0.22], [0, -0.04, 1.14]]}, {"site": "O1", "mean": -1.83, "tensor": [[-2.61, 0, 0], [0, -1.42, -0.26], [0, -0.2, -1.45]]}, {"site": "O2", "mean": -1.86, "tensor": [[-2.49, 0, 0], [0, -1.65, -0.11], [0, -0.04, -1.43]]}, {"site": "O3", "mean": -1.91, "tensor": [[-1.79, -0.3, -0.4], [-0.32, -2.38, 0.08], [-0.38, 0.12, -1.56]]}], "infrared_active_frequencies_cm-1": [50, 108, 217, 218, 257, 260, 291, 302, 334, 338, 371, 382, 411, 418, 440, 468, 472, 476, 531, 610, 662, 667, 688, 698, 760, 775, 990, 1230, 1270, 1350, 1367], "permittivity_that_each_adds": [3.17, 1.36, 0.0, 0.0, 0.02, 0.01, 0.42, 0.0, 0.22, 0.01, 0.35, 0.4, 0.2, 0.0, 0.13, 0.22, 0.1, 1.03, 0.28, 0.01, 0.02, 0.0, 0.25, 0.02, 0.04, 0.05, 0.02, 0.25, 0.07, 0.0, 0.17], "other_optical_frequencies_cm-1": [253, 379, 556, 674, 949, 1023, 1277], "highest_polar_longitudinal_frequency_cm-1": 1472}, "measured": ["Measured: highest zone-centre phonon 1367 cm⁻¹ (powder, IR absorption in KBr).", "Measured: refractive index 1.72 (huntite, along c).", "Measured: refractive index 1.79 (huntite, in the basal plane)."], "ground_state": {"method": "r²SCAN", "program": "our DFT code", "energy_above_hull_meV_per_atom": 0, "magnetic_order_without_4f_moments": "none"}, "notes_on_the_results": {"notes": ["Of the 8.81 that the ions add to the mean permittivity, 3.17 comes from the vibration at 50 cm⁻¹ (kinetic energy 46% Nd and 43% O), 1.36 from that at 108 cm⁻¹ (55% Nd and 31% O) and 1.03 from that at 476 cm⁻¹ (48% Al and 45% O). The polar vibrations' mean frequency, weighted by what each adds and taken over inverse squares, is 79 cm⁻¹.", "The lowest optical vibration's kinetic energy is 46% Nd and 43% O, and the highest one's 72% B and 27% O."]}, "run_times": {"this_property": ["Our DFT code, r²SCAN DFPT Γ-point phonons, permittivity and Born charges with their ground state (20 atoms, 4×4×4 k-mesh): 4.8 min on 16 vCPUs (Intel Xeon)."]}}